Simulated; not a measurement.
{"material": "amorphous SiO₂/largely crystalline HfO₂ with an oxide layer of 50% Rb and 50% Sr, at 10.9×10¹⁴ cations/cm²", "family": "thinner and thicker dipole layers between amorphous silica and largely crystalline hafnia", "design": {"dopant": "Rb", "codopant": "Sr", "share": 50, "cations": 12}, "added_cations_1e14_per_cm2": {"Rb": 5.44, "Sr": 5.44}, "method": "Learned potentials made this structure. NEP89 quenched the two films, and PET-MAD relaxed them, and then, with every mass set to 25 u, melted the middle of the stack at 5000 K, held it at 3200 K for 4.5 ps, cooled it to 1400 K in 9 ps and then to 100 K, and relaxed it. r²SCAN at 500 eV (PAW, Γ point, dipole correction) then relaxed it for up to 12 steps, towards 0.12 eV/Å. Atoms tagged 0 stayed where the potentials put them, and those tagged 2 moved as one body. The undoped stacks' and crystalline oxides' values were calculated beforehand in the DFT code, with the same PAW files. A threshold shift is the vacuum step of a blank, which is the same stack with a layer of HfO₂, less this stack's. The blank's layer has as many cations as this one. What HSE06 adds to the blank is taken from a blank with eight. No cell was tested for whether bonds still join the silica to the hafnia.", "check_against_measurements": "At this dose the method failed its check. With La, Al and Y, mean shifts from the blank were 0.37 V off, where predicting no shift gives 0.29, though the three came out in the measured order. From the stack with no layer, which wasn't the check's zero, they were 0.20 V off. The measured values were interpolated or scaled from other doses, and the other elements and quantities are unchecked at this one. No measured shift was compared for Rb. Measured with Sr alone, in other stacks: the most negative of five caps of unknown dose (Kirsch et al., Applied Physics Letters, 2008), whose shifts were 0.25 to 0.6 V in size (Sivasubramani et al., VLSI Symposium 2007).", "limits": "There is no silicon channel, gate metal or fixed charge, and the layer was put at the interface by hand. The potentials have no explicit long-range electrostatics. PET-MAD's energies favour large dipoles more than r²SCAN's do, so it probably exaggerates differences between layers. The slab's free faces can set its gap. The melt's height is fixed by an assumed volume for each oxide, which the added thickness mostly repeats.", "note": "This is one small glass. Its step scatters from glass to glass by 0.6 to 1.2 V, depending on the layer, so only the mean of many is a prediction. A state's shares are as the DFT code divides it among the atoms, and another division would give other shares.", "zero_of_the_shifts": "The blank only adds HfO₂ to HfO₂, which should shift nothing, yet its vacuum step lies 0.41 ± 0.05 V from that of the stack with no layer, for an unknown cause. So the zero of these shifts is unsure by about that much, and those from the blank were mostly more negative than the measured ones.", "threshold_shift_of_all_cells_V": {"mean": -2.36, "standard_error": 0.113, "cells": 120, "mean_from_the_stack_with_no_layer": -1.944}, "r2SCAN": {"vacuum_step_hafnia_less_silica_eV": -0.869, "slab_gap_eV": 4.058, "highest_filled_state_shares": {"Si": 0.02, "O": 0.94, "Hf": 0.01, "Rb": 0.02, "Sr": 0.01}, "lowest_empty_state_shares": {"Si": 0.04, "O": 0.55, "Hf": 0.08, "Rb": 0.11, "Sr": 0.21}, "threshold_shift_V": -0.446, "largest_force_left_eV_per_angstrom": 0.081, "dopants": {"Rb": {"effective_coordination_number": 5.88, "oxygen_bond_angstrom": 2.931, "share_of_its_oxygens_on_Si": 0.68, "share_of_its_oxygens_on_Hf": 0.39}, "Sr": {"effective_coordination_number": 4.82, "oxygen_bond_angstrom": 2.479, "share_of_its_oxygens_on_Si": 0.41, "share_of_its_oxygens_on_Hf": 0.63}}, "Si_O_Si_bridges": 43, "oxygens_on_one_Si": 11, "O_O_bonds": 0}, "structure_from_the_learned_potentials": {"cell_angstrom": [10.5, 10.5, 31.0], "elements": "Si Si Si Si O Si O O O O O O O O Si O Si O O O O Si Si O Si O Si Si O Si O Si O O Si O O Si Si O Si O O O Si O Si O O O O O O O O Si O O O Si O O O O O O Si O O O Si O O O O Hf Hf Hf O O Hf O Hf O Hf O O Hf O O Hf Hf O O Hf Hf O O Hf Hf O O O O Hf O O Hf O Hf O O Hf O O O O O O O Hf O O O O Hf Hf O O O O O Hf Hf O O O O O O O O Hf Hf O Rb O Sr Sr Rb Sr O Sr O O O O Rb O Rb Sr Rb Sr Rb O", "tags": "101101010100101010011001100100000010100100011100110111110010110101011110122222222111122111122121111111221112212121212212111211212211122212122222111111111111111111111", "positions_angstrom": [[5.077, 1.42, 14.256], [0.029, 0.477, 6.437], [4.248, 1.178, 11.2], [1.394, 0.976, 10.056], [0.359, 4.674, 5.798], [7.883, 7.321, 15.292], [9.82, 3.483, 7.82], [7.805, 6.794, 13.794], [0.684, 6.24, 8.008], [4.862, 0.259, 15.353], [0.181, 1.954, 5.786], [3.672, 9.9, 8.09], [9.877, 7.762, 10.126], [10.15, 7.222, 5.809], [4.375, 3.9, 9.709], [7.643, 7.976, 5.887], [10.234, 6.397, 9.364], [6.54, 6.491, 7.685], [8.519, 3.264, 5.517], [4.952, 0.035, 10.28], [0.649, 5.597, 10.499], [5.299, 6.483, 8.697], [2.772, 0.63, 7.488], [8.355, 1.756, 12.114], [9.009, 1.671, 10.66], [7.267, 3.893, 7.74], [9.726, 9.904, 8.958], [8.192, 1.722, 13.767], [4.418, 3.445, 8.189], [9.18, 8.419, 6.314], [9.658, 9.838, 5.638], [4.358, 3.107, 6.618], [4.987, 6.878, 5.606], [2.139, 1.494, 8.716], [2.004, 5.031, 11.178], [1.559, 10.446, 6.646], [3.864, 5.308, 14.315], [0.732, 6.16, 6.378], [6.57, 6.749, 6.097], [5.262, 7.998, 9.334], [3.713, 6.039, 6.269], [9.44, 8.628, 7.933], [3.912, 6.239, 7.873], [4.786, 2.682, 10.74], [4.154, 9.24, 9.55], [6.585, 1.961, 14.038], [8.556, 4.02, 8.695], [9.779, 0.637, 7.882], [4.603, 0.883, 12.76], [2.843, 6.134, 12.054], [2.232, 6.563, 5.876], [0.148, 1.856, 10.649], [5.342, 5.253, 9.82], [1.17, 6.417, 14.026], [8.373, 2.983, 9.923], [2.26, 5.321, 13.645], [7.074, 5.351, 5.447], [8.817, 5.601, 9.018], [9.047, 2.867, 14.441], [9.993, 3.36, 6.209], [1.693, 4.142, 12.506], [2.603, 1.08, 11.148], [3.708, 4.437, 5.921], [0.704, 10.018, 9.728], [3.584, 1.677, 6.53], [1.956, 4.122, 15.004], [7.146, 3.866, 6.115], [2.852, 4.276, 10.047], [3.066, 8.742, 10.554], [8.695, 0.141, 10.049], [3.55, 4.022, 15.374], [5.812, 2.971, 5.885], [2.552, 0.405, 19.751], [0.654, 6.615, 25.501], [7.658, 6.615, 25.494], [4.157, 10.496, 24.023], [5.906, 2.661, 25.124], [7.657, 10.498, 24.025], [5.907, 4.131, 23.731], [9.409, 6.66, 23.538], [9.406, 2.66, 25.13], [7.445, 9.029, 18.244], [6.265, 10.001, 16.852], [0.737, 0.521, 21.794], [0.91, 9.516, 20.204], [5.908, 6.659, 23.538], [9.408, 4.132, 23.739], [0.466, 4.159, 19.328], [4.536, 9.57, 17.985], [9.339, 10.33, 20.041], [10.149, 9.721, 14.812], [7.657, 5.246, 24.02], [7.653, 3.808, 25.551], [5.622, 8.38, 20.678], [0.657, 5.248, 24.026], [9.243, 1.429, 21.368], [1.997, 5.663, 19.527], [8.032, 7.644, 20.713], [2.211, 6.562, 21.263], [2.612, 1.67, 21.393], [4.162, 0.205, 21.876], [4.369, 2.732, 21.211], [2.404, 1.412, 23.541], [2.406, 9.384, 23.74], [7.438, 9.442, 20.171], [6.694, 8.446, 15.604], [7.315, 1.071, 16.997], [0.655, 10.498, 24.026], [5.909, 1.408, 23.54], [6.029, 6.447, 21.212], [2.403, 6.662, 23.542], [9.519, 5.535, 19.584], [4.157, 5.247, 24.022], [5.864, 5.588, 19.541], [4.158, 6.613, 25.496], [0.926, 9.557, 13.442], [9.406, 9.383, 23.734], [4.158, 3.806, 25.549], [4.089, 5.788, 21.741], [5.908, 9.38, 23.734], [5.977, 1.64, 21.502], [7.603, 0.12, 21.937], [7.617, 2.627, 21.268], [0.656, 1.366, 25.501], [0.106, 3.749, 17.497], [9.384, 6.325, 21.399], [2.407, 2.66, 25.126], [0.522, 0.457, 16.004], [7.655, 9.057, 25.551], [0.654, 9.058, 25.552], [0.654, 5.315, 21.911], [5.952, 0.441, 19.871], [4.253, 9.67, 20.004], [2.406, 7.911, 25.127], [4.157, 9.055, 25.55], [0.657, 3.808, 25.554], [0.339, 7.791, 21.064], [7.657, 1.365, 25.5], [2.748, 8.394, 20.524], [4.156, 1.364, 25.495], [2.407, 4.133, 23.737], [9.406, 1.411, 23.544], [5.907, 7.909, 25.124], [9.406, 7.909, 25.124], [9.87, 2.532, 19.883], [1.29, 1.816, 13.559], [1.951, 3.047, 20.209], [9.357, 7.501, 18.063], [1.162, 8.024, 11.734], [4.123, 8.387, 13.503], [2.524, 0.193, 17.184], [4.049, 4.1, 16.869], [3.942, 4.213, 19.331], [9.356, 8.081, 15.634], [7.64, 5.407, 21.955], [4.116, 2.675, 14.605], [7.964, 6.149, 16.435], [7.417, 3.915, 18.071], [8.572, 0.185, 14.115], [6.426, 4.636, 12.796], [9.563, 1.345, 17.686], [5.082, 6.716, 17.162], [10.058, 4.864, 15.295], [7.558, 8.537, 11.599], [0.734, 9.274, 18.317]]}, "structure_after_r2SCAN": {"cell_angstrom": [10.5, 10.5, 31.0], "elements": "Si Si Si Si O Si O O O O O O O O Si O Si O O O O Si Si O Si O Si Si O Si O Si O O Si O O Si Si O Si O O O Si O Si O O O O O O O O Si O O O Si O O O O O O Si O O O Si O O O O Hf Hf Hf O O Hf O Hf O Hf O O Hf O O Hf Hf O O Hf Hf O O Hf Hf O O O O Hf O O Hf O Hf O O Hf O O O O O O O Hf O O O O Hf Hf O O O O O Hf Hf O O O O O O O O Hf Hf O Rb O Sr Sr Rb Sr O Sr O O O O Rb O Rb Sr Rb Sr Rb O", "tags": "101101010100101010011001100100000010100100011100110111110010110101011110122222222111122111122121111111221112212121212212111211212211122212122222111111111111111111111", "positions_angstrom": [[4.944, 1.469, 14.204], [0.029, 0.477, 6.437], [4.219, 1.179, 11.17], [1.368, 0.982, 10.051], [0.359, 4.674, 5.798], [7.547, 7.294, 15.144], [9.82, 3.483, 7.82], [7.299, 6.921, 13.616], [0.684, 6.24, 8.008], [4.743, 0.289, 15.272], [0.181, 1.954, 5.786], [3.672, 9.9, 8.09], [9.902, 7.771, 10.102], [10.15, 7.222, 5.809], [4.352, 3.908, 9.702], [7.643, 7.976, 5.887], [10.235, 6.394, 9.357], [6.54, 6.491, 7.685], [8.519, 3.264, 5.517], [4.947, 0.057, 10.246], [0.618, 5.584, 10.495], [5.299, 6.483, 8.697], [2.772, 0.63, 7.488], [8.294, 1.714, 12.123], [8.98, 1.664, 10.676], [7.267, 3.893, 7.74], [9.726, 9.904, 8.958], [7.991, 1.771, 13.763], [4.418, 3.445, 8.189], [9.18, 8.419, 6.314], [9.658, 9.838, 5.638], [4.358, 3.107, 6.618], [4.987, 6.878, 5.606], [2.139, 1.494, 8.716], [1.97, 5.033, 11.183], [1.559, 10.446, 6.646], [3.76, 5.307, 14.315], [0.732, 6.16, 6.378], [6.57, 6.749, 6.097], [5.268, 8.005, 9.322], [3.713, 6.039, 6.269], [9.44, 8.628, 7.933], [3.912, 6.239, 7.873], [4.752, 2.687, 10.728], [4.161, 9.248, 9.544], [6.401, 2.157, 13.983], [8.556, 4.02, 8.695], [9.779, 0.637, 7.882], [4.568, 0.867, 12.716], [2.806, 6.136, 12.054], [2.232, 6.563, 5.876], [0.121, 1.857, 10.646], [5.332, 5.255, 9.819], [1.104, 6.503, 13.999], [8.364, 2.986, 9.93], [2.169, 5.365, 13.642], [7.074, 5.351, 5.447], [8.817, 5.601, 9.018], [8.93, 2.843, 14.445], [9.993, 3.36, 6.209], [1.609, 4.172, 12.512], [2.575, 1.079, 11.141], [3.708, 4.437, 5.921], [0.707, 10.023, 9.704], [3.584, 1.677, 6.53], [1.81, 4.184, 14.997], [7.146, 3.866, 6.115], [2.834, 4.291, 10.053], [3.09, 8.751, 10.564], [8.682, 0.152, 10.026], [3.402, 4.009, 15.338], [5.812, 2.971, 5.885], [2.205, 0.369, 19.62], [0.311, 6.6, 25.391], [7.315, 6.6, 25.384], [3.814, 10.481, 23.914], [5.563, 2.646, 25.014], [7.314, 10.483, 23.915], [5.564, 4.116, 23.622], [9.066, 6.645, 23.429], [9.063, 2.645, 25.021], [7.18, 8.979, 18.164], [6.003, 10.011, 16.823], [0.407, 0.491, 21.689], [0.566, 9.479, 20.115], [5.565, 6.644, 23.428], [9.064, 4.116, 23.63], [0.149, 4.146, 19.245], [4.242, 9.521, 17.889], [9.02, 10.307, 19.947], [9.736, 9.689, 14.624], [7.314, 5.231, 23.911], [7.31, 3.793, 25.442], [5.289, 8.359, 20.583], [0.314, 5.233, 23.917], [8.913, 1.407, 21.248], [1.675, 5.649, 19.429], [7.686, 7.621, 20.648], [1.874, 6.545, 21.167], [2.275, 1.63, 21.284], [3.822, 0.168, 21.762], [4.035, 2.678, 21.094], [2.06, 1.396, 23.432], [2.063, 9.369, 23.63], [7.118, 9.411, 20.079], [6.43, 8.438, 15.589], [7.046, 1.078, 17.023], [0.312, 10.483, 23.917], [5.566, 1.393, 23.431], [5.702, 6.436, 21.125], [2.06, 6.647, 23.433], [9.199, 5.532, 19.463], [3.814, 5.232, 23.913], [5.541, 5.584, 19.452], [3.815, 6.598, 25.387], [0.159, 9.708, 12.995], [9.063, 9.368, 23.625], [3.814, 3.791, 25.44], [3.752, 5.767, 21.642], [5.564, 9.365, 23.624], [5.65, 1.602, 21.386], [7.27, 0.1, 21.828], [7.28, 2.589, 21.129], [0.313, 1.351, 25.392], [-0.142, 3.744, 17.396], [9.044, 6.302, 21.292], [2.064, 2.645, 25.017], [0.261, 0.321, 15.798], [7.312, 9.042, 25.442], [0.31, 9.043, 25.442], [0.312, 5.284, 21.798], [5.625, 0.394, 19.758], [3.924, 9.635, 19.914], [2.062, 7.896, 25.018], [3.814, 9.04, 25.441], [0.314, 3.793, 25.444], [0.01, 7.774, 21.007], [7.314, 1.35, 25.391], [2.409, 8.365, 20.41], [3.813, 1.349, 25.386], [2.064, 4.118, 23.628], [9.063, 1.396, 23.435], [5.564, 7.894, 25.014], [9.063, 7.894, 25.015], [9.547, 2.515, 19.763], [1.167, 1.794, 13.541], [1.614, 3.029, 20.142], [9.032, 7.447, 17.903], [1.165, 8.063, 11.735], [4.573, 8.204, 13.352], [2.167, -0.051, 17.091], [3.919, 4.051, 16.824], [3.62, 4.199, 19.263], [9.071, 7.971, 15.407], [7.308, 5.376, 21.85], [3.893, 2.662, 14.519], [7.653, 6.068, 16.215], [7.092, 3.879, 17.996], [8.116, 0.23, 14.238], [6.212, 4.667, 12.704], [9.323, 1.365, 17.507], [4.805, 6.706, 17.096], [9.91, 4.882, 15.243], [7.585, 8.54, 11.437], [0.382, 9.185, 18.228]]}, "run_times": ["melt and quench of 2 cells with the learned potential PET-MAD, 64 runs (165 atoms): 2,137 to 5,387 s each on 4 vCPUs (AMD EPYC, Intel Xeon).", "r²SCAN relaxation, 121 runs (165 atoms): 129 to 1,321 s each on 16 vCPUs (AMD EPYC, Intel Xeon).", "HSE06 single point, 4 runs (165 atoms): 450 to 978 s each on 16 vCPUs (AMD EPYC, Intel Xeon)."]}